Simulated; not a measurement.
{"formula": "Y6Zn2S", "space_group": "P2_1/c", "property": "plasma frequency and Fermi velocity", "method": {"name": "r²SCAN", "program": "The DFT code and BoltzTraP2 26.3.1", "known_error": "In our tests on 28 metals, its plasma frequencies missed the measured ones by 13% in the median and were mostly too high, most of all in the magnets Fe and FeSn, at 1.7 and 2.6 times the measured."}, "notes": ["BoltzTraP2 interpolated the bands from 910 irreducible k-points. The sums over the Fermi surface are at 300 K, without spin–orbit coupling. The plasma frequency is Drude's, unscreened. All electrons are taken to have one mean free path λ, which isn't calculated. Correlations that make electrons heavier are left out.", "These are the figures of the magnetic order that is given, and can change much with that order."], "caution": "The crystal's structure or ground state is in some doubt; see the notes after the results.", "values": {"plasma_frequency_eV": 1.32, "rms_fermi_velocity_1e5_m_per_s": 1.9, "resistivity_times_mean_free_path_1e-16_ohm_m2": 57.5, "lowest_plasma_frequency_eV": 0.9, "highest_plasma_frequency_eV": 1.72, "resistivity_times_mean_free_path_along_best_axis_1e-16_ohm_m2": 34.5, "resistivity_times_mean_free_path_along_worst_axis_1e-16_ohm_m2": 114, "spin_polarisation_of_current_percent": 89}, "structure": {"cell": {"a": 6.534, "b": 7.392, "c": 12.12, "beta": 123.83}, "sites": [["Y", "4e", 0.1112, 0.1734, 0.44], ["Y", "4e", 0.2695, 0.6949, 0.4352], ["Y", "4e", 0.3955, 0.0358, 0.2558], ["Zn", "4e", 0.1955, 0.1065, 0.7575], ["S", "2a", 0, 0, 0]], "relaxed_in": "r²SCAN", "starting_structure": "a calculated one from the Alexandria database"}, "ground_state": {"method": "r²SCAN", "program": "dft", "energy_above_hull_meV_per_atom": 35, "magnetic_order": "ferromagnetic"}, "notes_on_the_results": {"notes": ["The plasma frequency is 1.72 eV along b, 1.21 at 20° from the normal to the ab plane and 0.90 at 17° from [10−1], with a root mean square of 1.32.", "The resistivity times λ is 34.5 × 10⁻¹⁶ Ω m² along b, 69.3 at 25° from the normal to the ab plane and 114 at 12° from [10−1], with a harmonic mean of 57.5.", "The mean plasma frequency is 1.28 eV for the majority spin and 0.32 eV for the minority spin, which add in squares. In these sums the two spins have 0.47 and 0.03 states per eV and atom, with root-mean-square velocities of 1.91 and 1.79 × 10⁵ m/s. With one relaxation time, the current's spin polarisation is 89%, in favour of the majority spin.", "The remaining notes are on the crystal's structure and ground state.", "DFT often gives a metal weak moments that the real one lacks, so this one's may not be real."]}, "run_times": {"this_property": ["r²SCAN single point with band energies, 8 runs (18 atoms, 200 k-points, spin-polarised): from 79 s (bands at 53 k-points) to 3.7 min (bands at 342 k-points) on 16 vCPUs, summing to 18 min.", "BoltzTraP2, band interpolation and Boltzmann transport, 4 runs (18 atoms): from 5 s (21 bands, 53 irreducible k-points) to 8 s (22 bands, 910 irreducible k-points) on 4 vCPUs (AMD EPYC), summing to 24 s.", "Together these used 4.8 vCPU-hours."]}}